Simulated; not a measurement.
{"material": "amorphous Si₆₈Zn₃₂ oxide", "family": "silicate glasses and oxynitrides", "design": {"base": "Si", "second": "Zn", "second_percent": 32, "third": null, "third_percent": 0, "fourth": null, "fourth_percent": 0, "nitrogen": 0}, "nominal_atomic_percent": {"O": 62.69, "Si": 25.37, "Zn": 11.94}, "method": "One cell of this glass, which learned potentials quenched from the melt and DFT then relaxed. One cell's values scatter about the glass's. Springs kept the hot anions from pairing. So fast a quench leaves more disorder than a real glass has, and the composition may really crystallise or unmix. VASP then calculated the cells in r²SCAN+rVV10 at one k-point, without spin. A learned potential proposes how the ions follow a strain or a field, and directions in which it slides are pinned. That can leave one cell's modulus a fifth too high. The moduli are Voigt's averages, an upper bound. Neighbours are counted within 1.32 times the cation's usual distance to its three nearest anions, and their means are over the cations. The mean bond length averages each kind of bond's median. The formation energy is from the elements' crystals and molecules, with no correction. The electrons' responses are plain r²SCAN's. The spectrum is of independent electrons on a finer mesh, with the empty bands raised by HSE06's shift. Tauc's line is fitted where α is 30,000 to 200,000 per cm, and no gap is given where it ends well below the cells' lowest transitions. The index is at 633 nm, from ε∞ in a finite field, with that spectrum's dispersion.", "check_against_measurements": {"summary": "Against measurements on dense films and bulk glasses of oxides and oxynitrides, this method's mean error, and its root-mean-square error in a change, were: density 1% low and 5% (45 cases); Young's modulus 18% low and 21% (29 cases); index 1% high and 3% (34 cases); dielectric constant κ 3% low and 37% (76 cases); Tauc gap 13% low and 23% (31 cases, and 1 with no value). Over amorphous materials of all sorts, they were 1% high and 2% for 50 bond lengths, and 1% high and 13% for 53 coordination numbers. No formation energy or thermal conductivity was compared.", "properties": {"density": {"bar": "met", "least_change_taken_as_resolved": "12%"}, "Young's modulus": {"bar": "missed, with an error in a change of 21% (23% among films), against a bar of 11% and 64% for predicting no change", "least_change_taken_as_resolved": "26%"}, "refractive index": {"bar": "missed, with an error in a change of 4.1% among films, against a bar of 3.5% and 19% for predicting no change", "least_change_taken_as_resolved": "7%"}, "dielectric constant κ": {"bar": "missed, with an error in a change of 37% (45% among films), against a bar of 15% and 90% for predicting no change", "least_change_taken_as_resolved": "57%"}, "Tauc gap": {"bar": "missed, with an error in a change of 23%, against a bar of 9% and 39% for predicting no change", "least_change_taken_as_resolved": "26%"}, "mean bond length": {"bar": "missed, with an error in a change of 2.7% among films, against a bar of 2% and 22% for predicting no change", "least_change_taken_as_resolved": "4%"}, "mean coordination number": {"bar": "missed, with an error in a change of 13% (15% among films), against a bar of 10% and 69% for predicting no change", "least_change_taken_as_resolved": "17%"}}}, "atoms_in_the_cell": {"O": 62, "Si": 25, "Zn": 12}, "density_g_per_cm3": 3.005, "youngs_modulus_gpa": 65.534, "mean_coordination": 4.054, "mean_bond_length_angstrom": 1.746, "formation_energy_ev_per_atom": -2.605, "static_dielectric_constant": 5.583, "refractive_index": 1.573, "tauc_gap_ev": 5.207, "bulk_modulus_gpa": 38.646, "shear_modulus_gpa": 26.916, "electronic_dielectric_constant": 2.438, "hse06_gap_between_levels_at_gamma_ev": 5.07, "failures": [], "structure_from_the_learned_potential": {"cubic_cell_side_angstrom": 11.308, "positions_angstrom": {"O": [[7.843, 5.804, 3.536], [9.234, 5.153, 5.71], [6.836, 2.027, 8.351], [1.816, 2.087, 1.889], [10.717, 9.038, 3.251], [6.476, 4.493, 7.559], [7.112, 6.74, 5.877], [0.06, 3.045, 10.246], [8.683, 0.32, 7.643], [6.734, 8.93, 10.699], [3.941, 8.189, 0.8], [7.473, 9.439, 6.492], [2.23, 6.894, 7.787], [3.201, 11.156, 2.525], [9.62, 9.27, 8.028], [3.866, 5.089, 5.615], [9.237, 4.433, 10.959], [4.046, 6.817, 3.48], [0.465, 5.656, 6.243], [11.071, 6.371, 3.168], [1.406, 7.956, 1.871], [2.544, 7.209, 10.363], [10.608, 3.992, 7.824], [3.992, 9.775, 8.696], [7.807, 6.568, 10.47], [1.024, 5.023, 1.283], [1.49, 11.069, 4.705], [5.149, 8.275, 6.184], [9.856, 6.585, 7.801], [3.911, 10.24, 5.064], [8.408, 3.348, 2.794], [7.379, 11.293, 9.896], [6.195, 3.824, 4.13], [0.244, 7.824, 9.306], [0.303, 8.234, 6.703], [6.619, 0.501, 3.66], [6.83, 7.771, 8.298], [0.952, 5.284, 9.42], [4.544, 2.276, 1.85], [10.231, 7.681, 0.979], [5.619, 9.456, 2.822], [6.018, 3.743, 10.191], [2.286, 7.244, 5.187], [9.686, 10.228, 5.483], [9.046, 1.973, 9.834], [9.906, 1.299, 3.446], [5.224, 6.864, 10.067], [3.448, 1.552, 4.113], [8.169, 9.673, 3.345], [4.396, 3.074, 8.26], [2.045, 5.126, 3.628], [3.321, 0.937, 9.221], [7.057, 10.838, 1.193], [3.12, 3.183, 10.632], [3.864, 5.577, 0.642], [10.069, 2.349, 1.04], [6.472, 4.571, 1.541], [2.382, 10.423, 10.825], [1.791, 2.964, 8.343], [4.935, 10.847, 10.97], [10.99, 3.719, 3.21], [9.211, 7.703, 4.84]], "Si": [[9.842, 2.937, 10.87], [1.515, 6.775, 9.224], [8.385, 6.328, 4.954], [3.169, 2.541, 9.149], [10.322, 5.301, 6.89], [9.857, 2.667, 2.641], [3.151, 5.974, 4.549], [0.541, 3.809, 8.875], [0.588, 4.997, 2.835], [6.687, 7.547, 9.876], [9.415, 9.186, 4.218], [8.85, 10.194, 6.912], [4.021, 6.931, 11.104], [2.992, 11.253, 4.24], [5.962, 3.401, 8.593], [6.878, 10.506, 2.807], [11.14, 7.754, 2.287], [10.608, 8.023, 7.973], [6.567, 10.493, 11.006], [3.606, 10.795, 9.865], [7.195, 4.406, 2.968], [8.004, 1.108, 8.922], [6.637, 8.046, 6.741], [1.34, 7.013, 6.43], [3.203, 1.594, 2.426]], "Zn": [[1.934, 8.881, 0.343], [4.055, 9.723, 6.89], [0.014, 0.469, 4.057], [7.296, 4.789, 11.108], [1.609, 3.378, 0.499], [2.758, 6.475, 1.979], [5.636, 4.62, 5.913], [4.321, 9.939, 1.449], [4.761, 8.476, 4.241], [4.739, 3.765, 0.485], [9.576, 6.331, 11.272], [5.692, 2.072, 3.526]]}}, "structure_relaxed_by_dft": {"cubic_cell_side_angstrom": 11.106, "positions_angstrom": {"O": [[7.772, 5.775, 3.342], [8.995, 5.006, 5.576], [7.05, 2.287, 8.022], [1.819, 2.367, 1.924], [10.491, 9.028, 3.136], [6.058, 4.636, 7.501], [6.911, 6.614, 5.678], [0.157, 2.878, 10.019], [8.561, 0.312, 7.524], [6.634, 8.845, 10.448], [4.153, 7.912, 0.804], [7.297, 9.254, 6.372], [2.287, 6.699, 7.481], [2.889, 11.067, 2.625], [9.475, 9.083, 7.882], [3.575, 4.757, 5.474], [9.167, 4.269, 10.764], [4.257, 6.567, 3.548], [0.449, 5.486, 5.997], [10.897, 6.408, 3.06], [1.649, 8.094, 2.012], [2.627, 7.042, 10.084], [10.413, 3.802, 7.612], [3.67, 9.4, 8.646], [7.962, 6.553, 10.446], [0.553, 4.997, 1.02], [1.427, 11.072, 5.013], [4.967, 8.07, 6.219], [9.752, 6.404, 7.664], [3.804, 10.105, 5.074], [8.203, 3.289, 2.624], [6.933, 0.165, 9.62], [6.076, 3.852, 4.057], [0.392, 7.702, 9.09], [0.338, 8.074, 6.496], [6.521, 0.482, 3.719], [6.883, 7.526, 8.181], [0.966, 5.141, 9.159], [4.521, 2.174, 1.85], [10.594, 7.714, 0.734], [5.275, 9.403, 2.758], [5.98, 3.611, 10.026], [2.236, 7.076, 4.889], [9.484, 10.106, 5.346], [8.965, 1.753, 9.787], [9.653, 1.349, 3.596], [5.355, 6.553, 9.966], [3.427, 1.644, 4.158], [7.866, 9.386, 3.257], [4.464, 2.583, 8.11], [2.06, 5.093, 3.228], [2.902, 0.74, 9.128], [6.869, 10.738, 1.167], [3.118, 3.092, 10.351], [3.657, 5.368, 0.623], [10.017, 2.21, 1.113], [6.3, 4.601, 1.444], [2.274, 9.975, 10.916], [1.831, 2.868, 8.034], [4.685, 10.647, 10.811], [10.734, 3.769, 3.215], [9.097, 7.583, 4.792]], "Si": [[9.778, 2.771, 10.736], [1.635, 6.583, 8.937], [8.226, 6.226, 4.81], [3.108, 2.329, 8.933], [10.133, 5.124, 6.704], [9.677, 2.632, 2.664], [3.106, 5.745, 4.36], [0.569, 3.643, 8.636], [0.513, 4.987, 2.643], [6.755, 7.389, 9.78], [9.176, 9.045, 4.094], [8.669, 10.004, 6.789], [4.052, 6.693, 10.885], [2.861, 0.071, 4.34], [5.877, 3.356, 8.422], [6.614, 10.337, 2.751], [0.073, 7.812, 2.284], [10.474, 7.855, 7.788], [6.313, 10.376, 10.804], [3.352, 10.452, 9.803], [7.041, 4.392, 2.846], [7.878, 1.144, 8.756], [6.488, 7.849, 6.674], [1.337, 6.835, 6.163], [3.117, 1.678, 2.472]], "Zn": [[1.15, 8.511, 11.07], [3.833, 9.528, 6.856], [10.942, 0.484, 4.43], [7.263, 4.751, 10.856], [1.689, 3.545, 0.423], [3.058, 6.724, 2.017], [5.432, 4.628, 5.768], [3.712, 9.68, 1.436], [4.703, 8.366, 4.259], [4.708, 3.638, 0.492], [9.853, 6.049, 0.059], [5.598, 2.048, 3.593]]}}, "run_times": ["melt and quench on the learned potential PET-MAD-S 1.6, 6 runs (99 to 102 atoms): 4,027 to 5,219 s each on 4 vCPUs (Intel Xeon).", "r²SCAN+rVV10 relaxation in VASP, 6 runs (99 to 102 atoms): 833 to 2,938 s each on 16 vCPUs (AMD EPYC).", "r²SCAN response to a field in VASP, 4 runs (99 to 102 atoms): 897 to 1,929 s each on 16 vCPUs (AMD EPYC, Intel Xeon).", "r²SCAN response to a field in VASP (again, by damped steps, as the Born charges had missed their sum rule) (99 atoms): 2,014 s on 16 vCPUs (AMD EPYC).", "r²SCAN+rVV10 force constants in VASP, 4 runs (99 to 102 atoms): 968 to 1,278 s each on 16 vCPUs (AMD EPYC).", "r²SCAN+rVV10 elastic constants in VASP, 6 runs (99 to 102 atoms): 1,545 to 2,628 s each on 16 vCPUs (AMD EPYC, Intel Xeon).", "HSE06 levels in VASP, 4 runs (99 to 102 atoms): 170 to 263 s each on 16 vCPUs (AMD EPYC, Intel Xeon).", "r²SCAN optical spectrum in VASP, 4 runs (99 to 102 atoms): 448 to 886 s each on 16 vCPUs (AMD EPYC, Intel Xeon)."]}